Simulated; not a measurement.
{"formula": "Co2TiGa", "space_group": "Fm-3m", "property": "magnetic ground state among collinear orders", "method": {"name": "r²SCAN", "program": "dft", "known_error": "On metals of V to Ni other than oxides and halides in our tests, it told rightly whether a magnet has a net moment or is an antiferromagnet in 82 of 96, made strong magnets' net moments 14% too large on average, and gave moments to 13 of 22 that have no magnetic order."}, "notes": ["The moments are spins alone, and a site's is that within a sphere whose radius is about 0.4 of its atom's shortest bond.", "r²SCAN can give a metal moments that are too large, or that the real one lacks, and can choose the wrong order."], "caution": "Some of these results are doubtful; see the notes after them.", "structure": {"cell": {"a": 5.817}, "sites": [["Co", "8c", 0.25, 0.25, 0.25], ["Ti", "4a", 0, 0, 0], ["Ga", "4b", 0.5, 0.5, 0.5]], "relaxed_in": "r²SCAN", "starting_structure": "a measured one from the Crystallography Open Database"}, "values": {"magnetic_order": "antiferromagnetic", "kind_of_order_is_decided_in_this_method": true, "net_moment_μB_per_formula_unit": 0.0, "site_moments_μB": {"Co": [1.17, -1.17]}, "list_of_orders": [{"order": "the ground state's order (spins opposed in 1/3 of the Co–Co pairs at 2.90 Å)", "energy_meV_per_magnetic_atom": -25}, {"order": "parallel spins (0.8 μB on Co and 0.3 μB on Ti)", "energy_meV_per_magnetic_atom": 0}, {"order": "spins opposed in half of the Co–Co pairs at 2.90 Å", "energy_meV_per_magnetic_atom": 47}]}, "measured": ["The measured net moment is 0.75 μB per formula unit (quoted by Kandpal et al., arXiv:cond-mat/0611179, 2006).", "A measured moment includes the orbital part, which a calculation without spin–orbit coupling leaves out.", "Measured: saturation moment per atom 0.188 μB (L2_1).", "Measured: saturation moment per atom 0.188 μB (at 4.2 or 5 K)."], "ground_state": {"method": "r²SCAN", "program": "dft", "energy_above_hull_meV_per_atom": 0}, "notes_on_the_results": {"notes": ["By their coarse meshes of k-points, the list's energies can be several meV off.", "Spins are opposed in 1/3 of the Co–Co pairs at 2.91 Å and in 2/3 at 4.11 Å. The spins form alternating (100) layers, 2.9 Å apart.", "This is the lowest state found from nine collinear starts. The list's distances and energies, per Co, are from rougher runs with fewer k-points, on the structure relaxed from parallel spins. With the two compared states relaxed and with the full k-points, this state lies 41 meV per Co below parallel spins. The list leaves out further states, from +69 up.", "In its magnetic order, a distortion strains the crystal by up to 2.5%, which is averaged out in the structure that is given."]}}